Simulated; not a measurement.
{"film": "Mo", "face": "Mo(110)", "precursor": "Mo(PF3)6", "co_reactants": ["O2", "NH3"], "about": "A calculated cycle of thermal atomic layer deposition (ALD), in growth on one face of the film itself, so it says nothing of nucleation on another material. Its values are calculated, and use a measurement only where they say so. The precursor and the process may never have been tried, and volatility wasn't calculated. * marks an adsorbed species, (g) a gas and (s) a solid. Formulas show which atoms are joined, and no multiple bonds.", "caveat": "In rev-vdW-DF2's tests of this slab with Cl, CO and an adatom, a finer k-mesh than the energies' moved an energy of adsorption by up to 0.03 eV (1.5%), a wider cell (where the site was the same) by 0.02 eV (0.8%), and more held layers by 0.02 eV (0.9%), where the percentages are of those energies' mean size.", "series": ["Thermal ALD on Mo(110) with O2 and then NH3, in which the metal's precursor changes", "Thermal ALD on Mo(110) from Mo(PF3)6, in which the co-reactant changes", "Thermal ALD from Mo(PF3)6 and O2 and then NH3, in which the film or its face changes"], "conditions": "Mo(PF3)6 at 10 Pa for 2 s, then O2 at 100 Pa for 10 s, then NH3 at 100 Pa for 10 s, each followed by 5 s in vacuum.", "method": {"slab": "The slab was cut from the crystal at rev-vdW-DF2's lattice (a = 3.149 Å), and is 6.7 Å thick, with its lowest 50% of atoms held.", "dft": "Plane-wave PAW DFT in our DFT code. Each adsorbed fragment and each step was calculated alone on a slab about 11 to 14 Å wide. Learned potentials proposed poses and paths, and rev-vdW-DF2 gave the structures and the adsorbates' harmonic vibrations. r²SCAN+rVV10, optB88-vdW and RPBE are single points on those. optB88-vdW is close kin to rev-vdW-DF2, so their agreement shows little. RPBE has no dispersion, and can leave a molecule unbound on those structures, which acts as a false barrier to its landing, so its kinetics means little for bulky precursors.", "network": "The steps were listed by rule: the loss of each ligand, the scissions of small fragments, chosen transfers of H and of ligands, and the ways to volatile products. A step outside that list may be faster. A metal complex or silane that any of our cycles doses is taken only in the pose in which it lands, even where a step makes it on the face. Some have a form that is lower by 0.2 to about 2 eV, so such a step can be far too slow.", "rates": "Harmonic transition-state theory, on the adsorbates' own modes less a saddle's lowest, with those under 50 cm⁻¹ raised to that, and ideal gases with their full entropy. There's no tunnelling, and equivalent paths count once. Diffusion and a molecule's landing in its adsorbed state are assumed to have no barrier. An atom joins or leaves a solid, with no barrier, as a bare adatom. On a flat face a lone one usually lies well above the solid, so the last ligand may leave more easily at a real step or island. A metal atom can also do so with one of the face's O, as at a kink, and in a further run with one halogen. Either can give etching, which may or may not be real. Where DFT's layers of a compound film's own elements, or of Al or Zn, gather into islands, atoms also pass straight between those and the solids, which can speed etching as well as growth, though a step's values are a lone adatom's. Other atoms first have to leave theirs.", "simulation": "Our own mean-field rate equations, with 15 sites a nm² and nothing fitted to measurements, ran from the clean face for up to 100 cycles. Residues can go on building up for thousands, so even a growth that isn't marked as still changing may later fall, or stop. By-products never return, one with a metal, Si or B but no C or H leaves no faster than its vapour pressure in that functional allows (where it isn't also a reactant, and the calculated solids and 100 Pa of O2 can make it up; RPBE's is often many powers of ten above the others', and can give false etching), and the face keeps its structure. In a cycle, residues stay on top and block the face, and a solid that their chemical potentials favour is only noted. The precursor was also run by itself, on the steps that all its cycles on this face share, and once more with its metal's carbides, nitrides, oxides and phosphides free to grow and one atomic layer of the film within reach. Any carbon of its own can also become graphite, with no barrier, in a third such run, and in no other. In those three its own O, and its N except on a nitride, are crowded as its other fragments are. No other solid has a surface of its own, so the model can miss the growth of an oxide that ends a real window. The cycles ended sooner only where they repeated exactly, or were very slow to integrate. Any others are marked as still changing if their deposit varied by over 5% plus 0.005 atoms a nm² in the last 30, unless they swing. A swing's mean can depend on the time steps. Bare foreign adatoms that are under 1e-20 a site name no solid, unless the face also holds islands of them, or bare carbon chains.", "crowding": "A fragment's binding weakens as in DFT's layers of it, or of one with the same two or more atoms other than H, and steeply beyond the densest, which a small cell can make too sharp for a large ligand. Any other, and NH3, is raised by the layer's spreading pressure times its van der Waals footprint, and if it's volatile by at most its binding. Any attraction in DFT's layers is left out, unless single atoms gather into islands. A gas with a calculated vapour pressure counts as volatile above 1e-4 Pa, a sharp switch that can itself start or stop the growth. Only this cycle's own layers lend their curves, so another cycle on this face may crowd the same fragment differently. A molecule that may lie on top of the layer takes almost no room, so one that evaporates slowly can pile up past a layer. A metal complex's saddle is raised as its reactants are, and any other by the mean of its two sides. There are no hydrogen bonds between unlike species, so NH3 and H2O are hindered too much. In 5678 of our rev-vdW-DF2 calculations of a fragment or a saddle in a layer of another, made after this rule was chosen, the mean rise was 0.52 eV, and 0.80 eV by this rule, whose mean error was 0.50 eV (77% of the rises' mean size). 40% of those layers were of O, CO, Cl or F, and 75% on pure metals. A full layer can jam, since a step's products need their whole size in it, which can give a false lack of growth. Growth can be very sensitive to those sizes: making one residue 7% smaller cut one cycle's a hundredfold, and giving fragments that differ only in H their own sizes, in place of one, moved some onsets by over 200 K, in several functionals alike. The model also assumes that H crowds only H, that bare metal atoms crowd only each other, that a co-reactant's own O, N, halogen, Si, B, Al or Zn species crowd only each other (but for O beside a halide or oxide precursor), and that all the rest crowd each other. In DFT's layers those groups do crowd each other. The assumption stands in for a real layer's defects and for reactions on top of it, so the groups' amounts can add up to more than a real face holds. One further run has a single group."}, "checks_against_measurements": ["This model missed our pass mark against published processes (70% of each outcome right, and temperatures within 50 K, better than guessing their median and 75% in order). So did an earlier version, whose cases guided its changes. It ran at its own doses, on flat faces, and is fitted to no case, but wasn't built blind to any. Growth counted, self-limited or not, at any temperature that the paper tried, unless one foreign solid stayed favoured. The figures are rev-vdW-DF2's. Its new cases are too few for a pass. Of 6 processes that grew the metal, it grew it in 3, but all of those are just old cases with one more dose. In 6 that grew an oxide or a nitride, it grew no metal, but nothing else either. For 7 precursors, its temperatures of decomposition were a mean 219 K from the published ones (42% of the absolute temperature; +162 K with its sign), or 120 K (23%; +40 K) if their carbon can become graphite, against 85 K for guessing their median. Many of the published ones are only upper bounds, and one is disputed. On the old cases, which are no test of the changes, it grew the metal in 19 of the 24 that did (RPBE in 4, and rev-vdW-DF2 in 2 if every adsorbate crowds every other), and wrongly in 3 of the 11 that didn't. It was off by 78 K (16%; +58 K) in 18 lowest reported temperatures of growth, against 47 K for guessing, and by 267 K (50%; +255 K) in 8 of decomposition, or 126 K (24%; +37 K) with graphite, against 86 K. Temperatures outside 50 to 650 °C count as those ends, and without graphite 9 of the 15 precursors didn't decompose below 650 °C. Most of the processes that grew the metal burn the ligands of Ru, Rh or Ir, and none confirms the model's growth from a chloride, or of a silicide or an aluminide.", "Against the tabulated enthalpies of 26 whole reactions of 12 precursors (halides, carbonyls and RuO₄), for each molecule of precursor, the mean absolute error was 1.57 eV (47% of the mean size) in rev-vdW-DF2, 1.59 (47%) in r²SCAN+rVV10, 1.94 (57%) in optB88-vdW and 1.76 (52%) in RPBE. Every one was too far uphill in every method, so the methods' spread doesn't show this error. VASP repeated three of them in all but RPBE, and was a further 0.05 to 0.36 eV uphill (2% to 13% of the error). In rev-vdW-DF2, 93 differences between them of over 0.3 eV (5.1 on average) were 15% off, and 95% had the right sign. So rev-vdW-DF2 missed our pass mark (0.5 eV and 15%). For 3 that burn two precursors' ligands, the mean absolute error was 5.53 eV (8.9% of the mean size) in rev-vdW-DF2, 4.46 (7.1%) in r²SCAN+rVV10, 5.67 (9.1%) in optB88-vdW and 4.88 (7.8%) in RPBE. So rev-vdW-DF2 missed our pass mark (the same).", "Against 15 barriers of small molecules on Ru, Rh, Ir and NiAl, derived from measurements (three are those of functionals that match molecular beams, one of them RPBE), the mean absolute error was 0.41 eV (46% of the mean size) in rev-vdW-DF2, 0.50 (55%) in r²SCAN+rVV10, 0.35 (39%) in optB88-vdW and 0.16 (18%) in RPBE. On average rev-vdW-DF2 put the 7 from the gas 0.56 eV (77%) too low, the 5 splittings on the surface 0.29 eV (31%) too low and the 3 recombinations 0.28 eV (22%) too high. In rev-vdW-DF2, 29 differences between them of over 0.2 eV (0.87 on average) were 58% off, and 86% had the right sign. So rev-vdW-DF2 missed our pass mark (0.2 eV and 25%, with differences under 50% off and 85% right in sign). RPBE met it. Trends between faces are barely tested. No measured case had a halogen, a precursor or a large ligand, or was on Mo or a silicide.", "Against 9 binding energies of H, O and small molecules on Ru, Rh and Ir, derived from measurements, the mean absolute error was 0.33 eV (29% of the mean size) in rev-vdW-DF2, 0.49 (43%) in r²SCAN+rVV10, 0.33 (29%) in optB88-vdW and 0.29 (25%) in RPBE. In rev-vdW-DF2, all of them were too strong. RPBE's error is mostly that of NH₃ and two alkanes, which it binds too weakly or not at all. In rev-vdW-DF2, 7 differences between them of over 0.2 eV (0.61 on average) were 25% off, and 100% had the right sign. So rev-vdW-DF2 missed our pass mark (0.2 eV and 25%, with differences under 50% off and 85% right in sign). Trends between faces are barely tested. No measured case had a halogen, a precursor or a large ligand, or was on Mo or a compound."], "this_network": {"fragments": 54, "steps": {"with a saddle": 64, "with no saddle on their lowest proposed path": 5, "with an estimated top": 5, "dropped, since a fragment of theirs falls apart by itself": 1}, "layers": 11}, "how_steps_are_given": "Each functional's list is the reaction energy and the barrier (electronic, in eV), and log10 of the rate constant per second at 200, 300 and 400 °C. All are for the bare face, and count from reactants that lie apart, so crowding changes them. A rate is the constant times each reactant's coverage, and a landing's is for one site at its dose's pressure. The bonds and the prefactor are rev-vdW-DF2's, and the prefactor goes with the electronic barrier at 300 °C. The lists of fastest steps rank only scissions, chosen transfers and desorption, and not additions or most other reverse steps, which may be faster.", "cycle": {"simulation": "rev-vdW-DF2's at 400 °C", "outcome": "no growth of Mo, with solid MoO2 favoured", "route": "A closed route for one unit of film, which doesn't run at any useful rate. It's pieced together from the commonest steps in any of that simulation's cycles, with a preference for taking up a co-reactant and for ordinary by-products. On balance this route takes up no NH3.", "net": {"reaction": "Mo(PF3)6(g) + O2(g) → Mo(s) + 2 POF3(g) + 4 PF3(g)", "electronic energy, and free energy at 200, 300 and 400 °C with each gas at 1 bar, in eV": {"rev-vdW-DF2": [-2.48, -5.91, -6.56, -7.19], "r²SCAN+rVV10": [-1.89, -5.31, -5.96, -6.59], "optB88-vdW": [-2.37, -5.79, -6.44, -7.08], "RPBE": [-3.3, -6.72, -7.37, -8.01]}, "agreement": "The functionals agree on the sign at 300 °C, where they differ by up to 1.41 eV, or 21% of its mean size.", "by_other_methods": {"about": "Enthalpy at 298 K, partly from measurement. The gases and the solid's free atoms are in each method, in Gaussians, with rev-vdW-DF2's vibrations. The atoms condense by their elements' measured enthalpies of sublimation (CRC Handbook, 2000), and a compound forms from its elements in rev-vdW-DF2. It has no spin–orbit coupling, whose lowering of a heavy atom would put deposition further downhill. No rate or simulation uses it. Against the tabulated enthalpies of 12 reductions of gaseous halides and oxides by H₂, the mean absolute error was 0.46 eV (20% of the mean size) in ωB97M-V, 0.55 (23%) in ωB97M(2) and 0.35 (15%) in CCSD(T). So ωB97M-V missed our pass mark (0.5 eV and 15%). On the 26 reactions by which the slabs' methods were checked, the mean absolute error was 0.72 eV (21% of the mean size) in ωB97M-V, 0.85 (25%) in ωB97M(2) and 0.32 (9.4%) in CCSD(T). On the 3 that burn ligands, the mean absolute error was 1.68 eV (2.7% of the mean size) in ωB97M-V, 1.68 (2.7%) in ωB97M(2) and 0.32 (2.1%) in CCSD(T) (on the 1 that gave a value). No scored case had Rh or Ir.", "enthalpy_at_25_°C_eV": {"ωB97M-V": -3.55, "ωB97M(2)": -2.9}}}, "doses": [{"dose": "Mo(PF3)6", "sum": "Mo(PF3)6(g) + 2 O* → Mo(s) + 2 POF3(g) + 4 PF3(g)", "steps": [{"step": "Mo(PF3)6(g) → Mo(PF3)6*", "rev-vdW-DF2": [-0.44, 0.0, 2.8, 2.2, 1.9], "r²SCAN+rVV10": [-0.66, 0.0, 3.5, 3.5, 3.4], "optB88-vdW": [-0.65, 0.0, 3.5, 3.5, 3.4], "RPBE": [0.37, 0.37, -5.9, -5.0, -4.3]}, {"step": "Mo(PF3)6* → Mo(PF2)2(PF3)3* + PF3* + 2 F*", "note": "Its top isn't a converged saddle, but is held where a learned potential's was. In DFT further bonds parted beyond its top. No minimum was found for Mo(PF3)5*, whose pieces stand for it.", "rev-vdW-DF2": [-5.94, 1.02, 1.8, 3.6, 4.9], "r²SCAN+rVV10": [-6.55, 0.93, 2.8, 4.5, 5.6], "optB88-vdW": [-5.74, 0.95, 2.6, 4.3, 5.5], "RPBE": [-3.62, 2.18, -10.5, -6.5, -3.7], "log10_prefactor": 12.6}, {"step": "Mo(PF2)2(PF3)3* → Mo(PF2)(PF3)3* + PF2*", "rev-vdW-DF2": [-0.1, 0.36, 9.4, 10.0, 10.5], "r²SCAN+rVV10": [-0.05, 0.4, 9.0, 9.7, 10.2], "optB88-vdW": [-0.09, 0.37, 9.3, 9.9, 10.4], "RPBE": [-0.48, 0.39, 9.0, 9.8, 10.3], "bonds_at_the_saddle": "Mo–P 2.88 Å", "log10_prefactor": 13.2}, {"step": "Mo(PF2)(PF3)3* → Mo(PF2)(PF3)2* + PF3*", "note": "Its lowest proposed path had no saddle. Any further barrier is the height of a pose on that path over the lowest one.", "rev-vdW-DF2": [-0.24, 11.3, 11.7, 12.0], "r²SCAN+rVV10": [-0.22, 0.28, 10.7, 11.3, 11.6], "optB88-vdW": [-0.21, 0.24, 11.2, 11.7, 12.0], "RPBE": [-0.33, 0.22, 11.5, 11.9, 12.1], "log10_prefactor": 13.8}, {"step": "Mo(PF2)(PF3)2* → Mo(PF2)(PF3)* + PF3*", "note": "In DFT further bonds parted beyond its top.", "rev-vdW-DF2": [-0.74, 8.5, 9.2, 9.7], "r²SCAN+rVV10": [-0.88, 0.39, 8.4, 9.1, 9.6], "optB88-vdW": [-0.68, 8.5, 9.2, 9.7], "RPBE": [-0.68, 0.54, 6.8, 7.8, 8.5], "bonds_at_the_saddle": "Mo–F 2.53 Å", "log10_prefactor": 12.5}, {"step": "Mo(PF2)(PF3)* → Mo(PF3)* + PF2*", "rev-vdW-DF2": [0.04, 10.4, 10.8, 11.2], "r²SCAN+rVV10": [0.06, 0.34, 9.5, 10.2, 10.6], "optB88-vdW": [0.03, 0.25, 10.5, 10.9, 11.2], "RPBE": [-0.08, 10.6, 11.1, 11.4], "bonds_at_the_saddle": "Mo–P 2.75 Å", "log10_prefactor": 13.1}, {"step": "Mo(PF3)* → Mo* + PF3*", "note": "Its lowest proposed path had no saddle. Any further barrier is the height of a pose on that path over the lowest one.", "rev-vdW-DF2": [9.9, 10.3, 10.6], "r²SCAN+rVV10": [0.32, 0.33, 9.0, 9.6, 10.0], "optB88-vdW": [0.24, 0.24, 10.2, 10.6, 10.9], "RPBE": [0.25, 0.25, 10.6, 11.1, 11.3], "log10_prefactor": 12.6}, {"step": "PF3* → PF3(g)", "times": "4", "rev-vdW-DF2": [1.54, 1.54, 0.8, 3.5, 5.3], "r²SCAN+rVV10": [1.88, 1.88, -2.8, 0.5, 2.8], "optB88-vdW": [1.53, 1.53, 0.9, 3.6, 5.4], "RPBE": [0.92, 0.92, 7.5, 9.0, 10.0], "log10_prefactor": 17.1}, {"step": "PF2* + O* → PF2O*", "times": "2", "rev-vdW-DF2": [0.83, 1.36, -1.7, 0.8, 2.6], "r²SCAN+rVV10": [0.84, 1.45, -2.7, 0.0, 1.9], "optB88-vdW": [0.81, 1.36, -1.7, 0.8, 2.6], "RPBE": [0.83, 1.45, -2.7, 0.0, 1.9], "bonds_at_the_saddle": "O–P 2.13 Å", "log10_prefactor": 12.7}, {"step": "PF2O* + F* → POF3*", "times": "2", "rev-vdW-DF2": [1.47, 1.47, -3.0, -0.3, 1.6], "r²SCAN+rVV10": [1.54, 1.55, -3.9, -1.0, 1.0], "optB88-vdW": [1.51, 1.51, -3.2, -0.5, 1.5], "RPBE": [1.52, 1.52, -3.5, -0.7, 1.3], "bonds_at_the_saddle": "P–F 1.96 Å", "log10_prefactor": 12.6}, {"step": "POF3* → POF3(g)", "times": "2", "rev-vdW-DF2": [1.75, 1.75, -1.9, 1.3, 3.4], "r²SCAN+rVV10": [1.9, 1.9, -3.4, 0.0, 2.4], "optB88-vdW": [1.79, 1.79, -2.2, 1.0, 3.2], "RPBE": [0.71, 0.71, 9.2, 10.4, 11.2], "log10_prefactor": 16.7}, {"step": "Mo* → Mo(s)", "reaction_energy_eV": {"rev-vdW-DF2": -1.12, "r²SCAN+rVV10": -1.18, "optB88-vdW": -1.03, "RPBE": -0.99}}]}, {"dose": "O2", "sum": "O2(g) → 2 O*", "steps": [{"step": "O2(g) → O2*", "rev-vdW-DF2": [-1.65, 0.0, 5.2, 5.1, 5.1], "r²SCAN+rVV10": [-1.42, 0.0, 5.2, 5.1, 5.1], "optB88-vdW": [-1.7, 0.0, 5.2, 5.1, 5.1], "RPBE": [-1.24, 0.0, 5.2, 5.1, 5.1]}, {"step": "O2* → 2 O*, with no saddle by assumption", "note": "Many starts of O2* fell apart as they relaxed on the learned potential PET-MAD, so the simulation lets it split and rejoin with no saddle, beside any path that has one. DFT didn't test that.", "reaction_energy_eV": {"rev-vdW-DF2": -6.85, "r²SCAN+rVV10": -7.38, "optB88-vdW": -6.89, "RPBE": -6.29}}]}]}, "competing_reactions": {"fastest_steps_of_each_reactant_and_ligand": {"Mo(PF3)6*": [{"step": "Mo(PF3)6* → Mo(PF3)6(g)", "rev-vdW-DF2": [0.44, 0.44, 13.0, 13.1, 13.1], "r²SCAN+rVV10": [0.66, 0.66, 11.4, 12.4, 13.1], "optB88-vdW": [0.65, 0.65, 11.5, 12.5, 13.1], "RPBE": [-0.37, 0.0, 13.0, 13.1, 13.1], "log10_prefactor": 17.0}, {"step": "Mo(PF3)6* → Mo(PF2)2(PF3)3* + PF3* + 2 F*", "values": "as above"}], "O2*": [{"step": "O2* → 2 O*", "rev-vdW-DF2": [-6.85, 0.08, 11.6, 11.7, 11.8], "r²SCAN+rVV10": [-7.38, 0.05, 11.9, 12.0, 12.1], "optB88-vdW": [-6.89, 0.08, 11.6, 11.8, 11.9], "RPBE": [-6.29, 0.14, 11.0, 11.2, 11.4], "bonds_at_the_saddle": "O–O 1.30 Å", "log10_prefactor": 12.4}, {"step": "O2* → O2(g)", "rev-vdW-DF2": [1.65, 1.65, -1.2, 1.7, 3.7], "r²SCAN+rVV10": [1.42, 1.42, 1.2, 3.7, 5.4], "optB88-vdW": [1.7, 1.7, -1.8, 1.2, 3.3], "RPBE": [1.24, 1.24, 3.1, 5.3, 6.8], "log10_prefactor": 16.2}], "NH3*": [{"step": "NH3* + N* → NH2* + NH*", "rev-vdW-DF2": [-0.63, 0.58, 7.3, 8.1, 8.7], "r²SCAN+rVV10": [-0.65, 0.62, 7.0, 7.8, 8.4], "optB88-vdW": [-0.62, 0.6, 7.1, 7.9, 8.5], "RPBE": [-0.45, 0.7, 6.1, 7.1, 7.8], "bonds_at_the_saddle": "N–H 1.22 Å, N–H 1.45 Å", "log10_prefactor": 13.2}, {"step": "NH3* → NH2* + H*", "rev-vdW-DF2": [-0.83, 0.76, 5.8, 6.9, 7.7], "r²SCAN+rVV10": [-0.9, 0.78, 5.7, 6.8, 7.6], "optB88-vdW": [-0.82, 0.82, 5.2, 6.4, 7.3], "RPBE": [-0.65, 0.92, 4.1, 5.5, 6.5], "bonds_at_the_saddle": "N–H 1.33 Å", "log10_prefactor": 13.6}, {"step": "NH3* → NH3(g)", "rev-vdW-DF2": [1.12, 1.12, 4.3, 6.2, 7.5], "r²SCAN+rVV10": [1.21, 1.21, 3.3, 5.4, 6.8], "optB88-vdW": [1.12, 1.12, 4.3, 6.2, 7.4], "RPBE": [0.67, 0.67, 9.1, 10.2, 10.8], "log10_prefactor": 16.0}], "PF3*": [{"step": "PF3* → PF2* + F*", "rev-vdW-DF2": [-1.04, 0.27, 10.2, 10.7, 11.0], "r²SCAN+rVV10": [-1.12, 0.31, 9.7, 10.3, 10.7], "optB88-vdW": [-1.04, 0.27, 10.1, 10.6, 11.0], "RPBE": [-0.94, 0.32, 9.6, 10.2, 10.6], "bonds_at_the_saddle": "F–P 2.09 Å", "log10_prefactor": 13.0}, {"step": "PF3* → PF3(g)", "values": "as above"}]}, "the_precursor_alone": {"about": "One dose and purge of the precursor on the clean face at 400 °C, in rev-vdW-DF2's simulation.", "gases_given_off_less_taken_up_per_nm2": {}, "left_on_each_nm2": {}}, "by_thermodynamics": {"about": "Each reactant's most favourable overall reaction by itself or with the film, whatever its rate, among the calculated solids and this network's gases, by rev-vdW-DF2's free energy at 300 °C.", "Mo(PF3)6": {"reaction": "103/5 Mo(s) + Mo(PF3)6(g) → 6 Mo3P(s) + 18/5 MoF5(s)", "electronic energy, and free energy at 200, 300 and 400 °C with each gas at 1 bar, in eV": {"rev-vdW-DF2": [-4.16, -3.54, -3.38, -3.25], "r²SCAN+rVV10": [-4.66, -4.03, -3.88, -3.74], "optB88-vdW": [-4.53, -3.91, -3.76, -3.62], "RPBE": [-2.52, -1.89, -1.74, -1.6]}, "agreement": "The functionals agree on the sign at 300 °C, where they differ by up to 2.14 eV, or 67% of its mean size."}, "O2": {"reaction": "Mo(s) + O2(g) → MoO2(s)", "electronic energy, and free energy at 200, 300 and 400 °C with each gas at 1 bar, in eV": {"rev-vdW-DF2": [-6.27, -5.32, -5.13, -4.94], "r²SCAN+rVV10": [-6.48, -5.53, -5.34, -5.15], "optB88-vdW": [-6.56, -5.61, -5.42, -5.23], "RPBE": [-5.19, -4.23, -4.04, -3.86]}, "agreement": "The functionals agree on the sign at 300 °C, where they differ by up to 1.38 eV, or 28% of its mean size."}, "NH3": {"reaction": "2 Mo(s) + NH3(g) → Mo2N(s) + 3/2 H2(g)", "electronic energy, and free energy at 200, 300 and 400 °C with each gas at 1 bar, in eV": {"rev-vdW-DF2": [-0.29, -0.78, -0.82, -0.86], "r²SCAN+rVV10": [-0.12, -0.61, -0.64, -0.69], "optB88-vdW": [-0.35, -0.84, -0.88, -0.92], "RPBE": [0.37, -0.12, -0.16, -0.2]}, "agreement": "The functionals agree on the sign at 300 °C, where they differ by up to 0.72 eV, or 115% of its mean size."}}, "decomposition_in_the_gas": {"method": "Single points in Gaussian bases in our DFT code, on PBE0-D3(BJ) structures, for the single steps that a search with the learned potential OrbMol-v2 found likeliest. Saddles have transition-state theory's rates, and bonds that break without one a ceiling, from rejoining at every collision. The rates are for 10 Pa of the vapour in 100 Pa of N2, and are forward ones alone, so less is lost where the products rejoin. Surfaces, chains and routes of several steps aren't counted, and can be far faster. Against 5 measured rates of silanes' and aluminium alkyls' eliminations at high pressure, the rates were off by a mean factor of 18.1 in ωB97M-V, 19.8 in PBE0-D3(BJ) and 86.0 in r²SCAN-D4. As free-energy barriers, in ωB97M-V, 8 differences between them of over 0.2 eV (0.68 on average) were 29% off, and 100% had the right sign. So ωB97M-V missed our pass mark (tenfold, with differences under 50% off and 85% right in sign). No transition metal's rate was checked, nor the slowing at low pressure. These rates aren't in the simulation.", "Mo(PF3)6": {"fastest_at_400_°C": "Mo(PF3)6 → Mo(PF3)5 + PF3", "log10 of a ceiling on the calculated channels' forward rate per second at 200, 300 and 400 °C": {"ωB97M-V": [0.9, 4.5, 6.5], "PBE0-D3(BJ)": [0.1, 3.7, 6.2], "r²SCAN-D4": [0.7, 4.3, 6.5], "ωB97M(2)": [-0.1, 3.6, 6.1]}}, "O2": {"fastest_at_400_°C": "O2 → 2 O", "log10 of a ceiling on the calculated channels' forward rate per second at 200, 300 and 400 °C": {"ωB97M-V": [-48.3, -38.7, -32.0], "PBE0-D3(BJ)": [-49.1, -39.4, -32.5], "r²SCAN-D4": [-51.4, -41.2, -34.1], "ωB97M(2)": [-47.9, -38.4, -31.7], "CCSD(T)": [-45.8, -36.6, -30.2]}}, "NH3": {"fastest_at_400_°C": "NH3 → NH2 + H", "log10 of a ceiling on the calculated channels' forward rate per second at 200, 300 and 400 °C": {"ωB97M-V": [-38.2, -29.6, -23.6], "PBE0-D3(BJ)": [-36.8, -28.6, -22.7], "r²SCAN-D4": [-36.3, -28.1, -22.3], "ωB97M(2)": [-38.4, -29.8, -23.8], "CCSD(T)": [-37.9, -29.4, -23.5]}}}}, "simulated_growth": {"about": "Simulated every 25 °C. Growth is the metal's atoms a nm² in the last cycle, and counts from 0.15. It's unlimited, as in chemical vapour deposition, if it's over 30 or if a dose of the precursor by itself still deposits over a quarter as much after 200 to 1,900 s of it, on the shared steps, which lack any traps or routes that this cycle's add. That deposit may then still be changing, by tenfold or more. What one reactant deposits otherwise is named at about that share, and etching is a net loss of the metal. Such rates assume an endless supply of gas. Self-limited growth needn't be saturated, since the cycle may clear the residues that stop a reactant by itself. A window is where growth is self-limited, the metal's share of the deposit is within 9 at.% of the film's, the precursor doesn't go on depositing with its residues, and no foreign solid is named. One is named only if it's favoured at the end of every dose (in unlimited growth, of the precursor's), among the elements and the incomplete set of compounds, nearly all binary, that were calculated. The face also has to hold over one atom a nm² of each of its foreign elements, even if only in whole ligands, so a solid may be favoured within a window too. Of several, the one that gains most for each of its atoms is named, though another may be more stable. All four functionals put every checked deposition from a halide, a carbonyl or RuO4 too far uphill, by about half of its enthalpy's mean size, so a lack of growth, or etching, may be false even where they agree.", "doubt": "Near or below the simulated amounts of O*, DFT's layers rebuild the face or react, so their saturation is unsure, and a real face may go on reacting.", "rev-vdW-DF2": {"outcomes": {"50 to 650 °C": "no growth of Mo, with solid MoO2 favoured"}, "°C": [100, 150, 200, 250, 300, 350, 400], "Mo in a cycle": [0, 0, 0, 0, 0, 0, 0], "Mo from the precursor alone": [0, 0, 0, 0, 0, 0, 0], "at_400_°C_where_the_cycles_give_no_growth": {"left_on_each_nm2": {"O*": 15}, "most_limiting_step": "Mo(PF3)6* → Mo(PF2)2(PF3)3* + PF3* + 2 F*, in the dose and purge of Mo(PF3)6. Its barrier on the bare face is 1.02 eV. Made ten times faster both ways, it raises the growth a few cycles later from 1.2e-05 to 0.00012, the most of 25 tried that pile up no residue. Over the last 20 of 200 more cycles the mean growth is 8.6e-05 with that haste, and 1.2e-05 without."}}, "r²SCAN+rVV10": {"outcomes": {"50 to 650 °C": "no growth of Mo, with solid MoO2 favoured"}, "°C": [100, 150, 200, 250, 300, 350, 400], "Mo in a cycle": [0, 0, 0, 0, 0, 0, 0], "Mo from the precursor alone": [0, 0, 0, 0, 0, 0, 0], "at_400_°C_where_the_cycles_give_no_growth": {"left_on_each_nm2": {"O*": 15, "F*": 1.8, "PO*": 0.61}, "most_limiting_step": "The face is still slowly filling with F and P, of which the doses remove less than they bring."}}, "optB88-vdW": {"outcomes": {"50 to 650 °C": "no growth of Mo, with solid MoO2 favoured"}, "°C": [100, 150, 200, 250, 300, 350, 400], "Mo in a cycle": [0, 0, 0, 0, 0, 0, 0], "Mo from the precursor alone": [0, 0, 0, 0, 0, 0, 0], "at_400_°C_where_the_cycles_give_no_growth": {"left_on_each_nm2": {"O*": 16, "F*": 1.4, "PO*": 0.47}, "most_limiting_step": "The face is still slowly filling with F, of which the doses remove less than they bring."}}, "RPBE": {"outcomes": {"50 to 650 °C": "no growth of Mo, with solid Mo4O11 favoured"}, "°C": [100, 150, 200, 250, 300, 350, 400], "Mo in a cycle": [0, 0, 0, 0, 0, 0, 0], "Mo from the precursor alone": [0, 0, 0, 0, 0, 0, 0], "at_400_°C_where_the_cycles_give_no_growth": {"left_on_each_nm2": {"O*": 14}}}, "rev-vdW-DF2, if every adsorbate crowds every other": {"50 to 650 °C": "no growth of Mo, with solid MoO2 favoured"}, "rev-vdW-DF2, if a metal atom can join or leave the film with one halogen, as at a kink": {"50 to 650 °C": "no growth of Mo, with solid MoO2 favoured"}}, "one_simulated_cycle": {"about": "Cycle 100 of rev-vdW-DF2's simulation at 400 °C, on each nm². Only the largest amounts are given.", "doses": [{"dose": "Mo(PF3)6", "gases_given_off_less_taken_up": {"O2(g)": 0.0087}, "left_after_its_purge": {"O*": 15}}, {"dose": "O2", "gases_given_off_less_taken_up": {"O2(g)": -0.049}, "left_after_its_purge": {"O*": 15}}, {"dose": "NH3", "gases_given_off_less_taken_up": {"O2(g)": 0.04}, "left_after_its_purge": {"O*": 15}}]}, "simulated_window_up_to_400_°C": {"rev-vdW-DF2": "none", "r²SCAN+rVV10": "none", "optB88-vdW": "none", "RPBE": "none", "agreement": "No functional has one.", "rev-vdW-DF2, if every adsorbate crowds every other": "none", "rev-vdW-DF2, if a metal atom can join or leave the film with one halogen, as at a kink": "none"}}